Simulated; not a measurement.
{"formula": "GaSiTe4", "space_group": "I-4", "property": "Bader charges", "method": {"name": "r²SCAN+rVV10, with Bader's analysis of the density", "program": "our DFT code", "known_error": "In our tests on over 100 crystals, our DFT code's and VASP's mean charges of an element differed by 0.01 e in the median, and by about 0.3 e at most, in perchlorates, where our DFT code's match a calculation with all the electrons."}, "notes": ["A Bader charge is not an oxidation state: in a salt it's usually smaller, and in an alloy it also counts how the atoms share the space.", "Our own script averages the atoms' charges, and gives any maximum of the density on a bond between two like atoms of a non-metal or metalloid to those atoms.", "Electrons between the atoms, as in an electride, count as an atom's unless the density has a maximum there.", "The values leave out spin–orbit coupling."], "structure": {"cell": {"a": 5.926, "c": 10.721}, "sites": [["Ga", "2a", 0, 0, 0], ["Si", "2c", 0, 0.5, 0.25], ["Te", "8g", 0.2262, 0.2356, 0.6253]], "relaxed_in": "r²SCAN+rVV10", "starting_structure": "a calculated one from the Alexandria database"}, "values": {"mean_charges_e": {"Ga": 0.63, "Si": 0.81, "Te": -0.36}, "mean_basin_volumes_Å3": {"Ga": 17.9, "Si": 16.4, "Te": 38.5}}, "ground_state": {"method": "r²SCAN+rVV10", "program": "our DFT code", "energy_above_hull_meV_per_atom": 85, "magnetic_order": "none"}, "run_times": {"this_property": ["Our DFT code, r²SCAN+rVV10 single point with Bader charges (6 atoms, 576 k-points): 74 s on 4 vCPUs (Intel Xeon)."]}}